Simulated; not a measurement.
{"material": "amorphous Si₃N₄", "nominal_atomic_percent": {"N": 57.14, "Si": 42.86}, "how_its_cells_were_made": "The learned potential PET-MAD-S 1.6 cooled 6 melts of about 98 atoms (starting temperature 3700 to 4200 K) at 82 to 93 K/ps, with its pressure corrected to DFT's, to 45% of their starting temperature, and then to 300 K in a few ps. VASP, in r²SCAN+rVV10 without spin, then relaxed each glass's atoms and volume at 0 K. Springs kept the hot anions from pairing. So fast a quench leaves more disorder than a real glass has, and the composition may really crystallise or unmix.", "cells": 6, "density": {"method": "The volume that VASP's r²SCAN+rVV10 gave after the learned potential's quench.", "known_error": "It was 4% from the measured density (root mean square) in 45 oxide glasses and dense films.", "g_per_cm3": 3.06}, "thermal_conductivity": {"method": "Calculated by the harmonic theory of Allen and Feldman, in r²SCAN+rVV10 without spin, by our plane-wave PAW DFT code. That relaxed each cell's atoms again at its volume, to 0.003 eV/Å, and found its force constants by perturbation theory, at 500 eV and Γ. They were interpolated to 4×4×4 wavevectors, with the long-ranged forces of the Born charges. A mode's diffusivity sums its couplings to the others by the heat flux, and we gave that sum's delta function a Gaussian's standard deviation of 1.9 to 2 meV, which is four spacings of the lower half of the modes. The modes have Bose–Einstein statistics, and the structure is frozen at every temperature. Anharmonicity, the long free paths of sound waves, any electrons' heat and a film's interfaces are left out.", "known_error": "It usually reads low, and it failed its check on films. For about 55 bulk oxide glasses at room temperature, it gave a median 0.8 of the measured value, and 0.65 to 1.1 for eight in ten. About a quarter of those were measured as diffusivities, which we multiplied by our own heat capacities. For 19 oxide and nitride films the median was 0.8 too, but that range was 0.5 to 1.6, and it predicted the changes between one laboratory's films no better than assuming none. In–Zn and In–Ga–Zn oxides read 0.45 to 0.75, and no oxide of Hf or Zr could be checked. Other temperatures are nearly unchecked, and the cold values can be much lower still, as Si₃N₄'s was at 100 K.", "numerical_tests": "In tests on three to fourteen oxide cells each, other k-points, a higher cutoff or HSE06 moved the value at 300 K by under 2%. Twice the atoms moved Al₂O₃'s by 2%, and SiO₂'s by −1 ± 8%. VASP's force constants, with our own sum, agreed within 3% in two cells.", "cautions": ["Some of these results are doubtful; see the notes after them."], "at_300_k_w_per_m_k": 1.53, "its_standard_error_over_the_cells": 0.02, "by_cell_at_300_k_w_per_m_k": {"1": 1.54, "2": 1.56, "3": 1.57, "4": 1.47, "5": 1.59, "6": 1.45}, "thermal_diffusivity_at_300_k_mm2_per_s": 0.739, "by_temperature_w_per_m_k": {"100 K": 0.519, "150 K": 0.873, "200 K": 1.16, "250 K": 1.37, "300 K": 1.53, "400 K": 1.75, "500 K": 1.88, "600 K": 1.96}, "notes_on_the_results": {"cautions": ["In cells 3 and 5, halving or doubling the Gaussian changes the value at 300 K by 10 to 11%.", "In every cell, halving or doubling the Gaussian changes the value at 100 K by 18 to 26%."]}}, "minimum_thermal_conductivity": {"method": "Cahill and Pohl's formula, for comparison, with the speeds of sound from Voigt's averages of VASP's r²SCAN+rVV10 elastic constants. For those a learned potential proposed how the ions follow a strain.", "known_error": "For about 75 oxides and nitrides, the value at 300 K was a median 1.0 times the measured one, and 0.7 to 1.6 for eight in ten. Such cells' Young's moduli average about a fifth under the measured ones, so the speeds are probably a tenth low.", "longitudinal_and_transverse_speeds_km_per_s": [10.2, 5.96], "at_300_k_w_per_m_k": 1.6, "at_high_temperature_w_per_m_k": 2.5}, "thermodynamics": {"method": "Our harmonic sums over the same r²SCAN+rVV10 modes of our DFT code, at constant volume.", "known_error": "They weren't checked against measurements. They leave out anharmonicity, expansion, the glass transition and the configurational entropy.", "heat_capacity_j_per_g_k": {"100 K": 0.148, "150 K": 0.297, "200 K": 0.44, "250 K": 0.567, "300 K": 0.677, "400 K": 0.842, "500 K": 0.951, "600 K": 1.02}, "vibrational_entropy_at_300_k_j_per_k_and_mole_of_atoms": 9.63, "zero_point_energy_mev_per_atom": 112.0}, "vibrations": {"method": "Our sums over the same harmonic r²SCAN+rVV10 modes and Allen–Feldman diffusivities of our DFT code, with the cells pooled. A participation ratio is 1 where all atoms share a mode's energy equally.", "known_error": "They weren't checked against measurements. In four cells of various glasses, VASP's wavenumbers agreed within about 5 cm⁻¹ (root mean square). So small a cell describes the lowest band poorly, and overstates a localised mode's participation ratio.", "columns": ["per cent of the modes", "their mean diffusivity in mm²/s", "per cent of the conductivity at 300 K", "their mean participation ratio at Γ", "per cent of the infrared intensity at Γ, by the Born charges of every cell"], "by_wavenumber_per_cm": {"0 to 100": [0.6, 4.241, 6.0, 0.19, 0.0], "100 to 200": [5.8, 1.283, 17.6, 0.48, 0.4], "200 to 300": [11.1, 0.898, 21.9, 0.52, 1.0], "300 to 400": [13.5, 0.812, 21.8, 0.5, 2.3], "400 to 500": [12.4, 0.677, 14.5, 0.48, 5.6], "500 to 600": [8.6, 0.594, 7.4, 0.46, 7.0], "600 to 700": [9.4, 0.466, 5.2, 0.42, 6.4], "700 to 800": [8.6, 0.22, 1.8, 0.28, 16.6], "800 to 900": [9.9, 0.223, 1.6, 0.27, 28.8], "900 to 1000": [9.1, 0.244, 1.2, 0.25, 19.0], "1000 to 1100": [6.7, 0.272, 0.8, 0.21, 9.1], "1100 to 1200": [3.3, 0.192, 0.2, 0.09, 2.5], "1200 to 1300": [0.8, 0.052, 0.0, 0.03, 1.0], "1300 to 1400": [0.2, 0.027, 0.0, 0.02, 0.3]}}, "dielectric_response": {"method": "Perturbation theory in r²SCAN+rVV10 by our DFT code, on a shifted 2×2×2 mesh, with the ions' part from the harmonic modes at Γ. One soft mode can dominate that part in a cell, so these are medians over every cell.", "known_error": "These weren't themselves checked against measurements. In 356 oxide cells both constants were a median 2% above those of a method in VASP, whose static constant erred by about 25% against measured oxides. That one was 1.6 to 1.8 times too high for five of nine films with much La or Zr, and only 0.4 to 0.6 of the four highest measured constants, those of Nb₂O₅, SrTa₂O₆, LaLuO₃ and a bismuth borate.", "electronic_dielectric_constant": 4.16, "static_dielectric_constant": 8.64, "mean_born_charges_e": {"N": -2.48, "Si": 3.31}}, "run_times": ["r²SCAN+rVV10 relaxation, perturbation theory with a field and Allen–Feldman sums in our DFT code, 6 runs (98 atoms): 207 to 346 s each on 16 vCPUs (AMD EPYC)."]}